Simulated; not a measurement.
{"film": "amorphous Ga–Zn oxide (Ga:Zn = 2:1)", "defect": "an oxygen vacancy", "method": "Plane-wave PAW DFT in VASP 6.6.1, with the potentials In_d, Ga_d_GW, Zn, O and H, at 450 eV, in a periodic amorphous cell of about 72 metal atoms, made self-consistent at the one k-point (¼, ¼, ¼). Each run begins with a rough one in PBEsol, which in a charged cell gives a BRMIX warning, as it starts from neutral atoms. Every run is a single point at a structure that r²SCAN relaxed in our DFT code, in a cell that a learned potential had quenched. A defect's structure is a minimum from a search about one site. It needn't be the lowest there, nor its charge the stable one. The cell has one defect for about 100 O, and a uniform background cancels any charge. Its O are matched to the perfect film's by the least movement, which also names any vacant site, and a distance from the defect is from the nearest of that site and its H. The O K edge is the absorption of X-rays by one O's 1s electron, in the dipole approximation, as the mean of three polarisations. The cell is made self-consistent, without spin, with a whole 1s electron or half of one taken from that O and from the cell, in the meta-GGA r²SCAN or LAK. With that density held, the empty levels are found at four special k-points. A line's energy is its level, plus the cost in total energy of the whole hole in the same functional, plus one constant for each method, which puts crystalline ZnO's highest peak at 537.6 eV, the median of seven published spectra, which span 1.1 eV. Lines are Gaussians, 1 eV wide at half height, and there are no vibrations or excitations of a second electron. Everything is for 528 to 548 eV. The edge is where the cross-section first reaches 0.25 Mb, the mean energy is weighted by it, and a peak is a maximum that stands out by 3% of the highest. An initial-state shift is the depth of r²SCAN's 1s level with no hole, less the mean in the perfect cell. For that, the levels of the half of the atoms that lie furthest from the defect are aligned with the perfect cell's. The O is the hydroxyl's, or at a vacancy the one within 4 Å whose level the vacancy changes most, up or down. It's compared with the O at the same site of the perfect film. A film's spectrum would be the mean over all its O. The initial-state shifts aren't corrected for the charged defect's periodic images or background. In, Ga and Zn count as bonded to O within 2.65, 2.35 and 2.5 Å, and to H within 2.45, 2.2 and 2.25, and H to O within 1.3.", "film's_making": "The film is modelled by 8 cubic, periodic and stoichiometric cells of 168 atoms, with no surface and no hydrogen of their own. A learned potential cooled each from a melt, at 10 K/ps from 1,900 to 700 K, at no pressure. r²SCAN relaxed the cells to zero pressure, though a cube keeps a shear stress of about 1 GPa, and aged them: it put a vacancy (neutral, and +2) or a proton at each O, or a hydride beside each metal atom, relaxed, undid that and relaxed again, and kept any form that was over 0.04 eV lower with no O–O or metal–metal bond. A wider search can still find lower ones. A sputtered or ALD film isn't made so, and its structure may differ.", "known_errors": "At three sites in r²SCAN with a whole hole, a 3×3×3 mesh in place of the four k-points changed the cross-section by 1% on average, and moved the edge and peaks by at most 0.1 eV, though a faint peak can come or go. No larger cell was tried, and no second code has repeated a spectrum.", "lab_check": "Six measured peaks of crystalline β-Ga₂O₃, In₂O₃ and Mg(OH)₂ were compared with our nearest ones. On the scale that we had fixed beforehand, from the highest peaks of ZnO and MgO, r²SCAN's with a whole hole were 1.0 eV off on average, or 30% of the peaks' spacing, which misses our bar of 15%. That matched different peaks of MgO, so after seeing the spectra we set the scale here on ZnO alone. On it the miss is 0.5 eV (15%) with a whole hole in either functional, which is no fresh test. Half a hole does as well on the oxides, but gives no separate first peak in the hydroxide. The heights weren't checked, and we found no measured spectrum of a film like these or of a defect.", "series": "O K edges: oxygen vacancies in amorphous Ga–Zn oxide (Ga:Zn = 2:1)", "cell": {"name": "cell 1, site 114", "atoms_with_no_defect": "Ga48 Zn24 O96", "side_Å": 12.83, "film's_density_g/cm³": 5.08}, "charge": "+2", "metals_about_the_vacant_site_in_the_perfect_film": "Ga3", "atoms_within_4_Å_of_the_defect_or_described_below,_by_their_numbers_in_this_cell,_xyz_in_Å": "the vacant site: 0.00 0.00 0.00; Ga 20: -1.39 -1.61 0.45; Ga 45: -0.17 1.92 -1.02; O 86: 0.14 -1.93 1.38; O 159: 1.26 0.99 -1.87; O 84: -1.71 1.94 0.14; Ga 32: 1.65 -1.03 1.96; O 139: -2.38 -0.36 1.49; O 147: -1.43 -2.08 -1.30; O 108: 1.28 0.55 2.61; O 109: -1.16 1.48 -2.54; Ga 30: -2.21 1.49 1.90; O 136: 1.86 -2.32 -1.39; Zn 58: 0.23 -2.40 -2.36; O 149: 0.62 3.35 -0.25; O 133: 3.25 -1.25 1.15; Ga 33: 0.28 0.88 -3.56; O 91: 3.36 1.50 -0.05; O 112: -0.91 2.12 3.02; Ga 27: 3.14 1.20 -1.85; O 161: 0.21 -0.97 -3.76", "about_this_form": ["The film doesn't go back once this defect is undone, so its changes include a lasting rearrangement."], "O": "atom 159", "is": "the most changed O within 4 Å", "neighbours_(and_how_many_O_each_metal_has)": "Ga at 1.89 Å (4 O), Ga at 1.91 Å (4 O), Ga at 1.96 Å (5 O)", "from_the_defect_Å": 2.47, "in_the_perfect_film": "Ga at 1.83 Å (4 O), Ga at 1.87 Å (4 O), Ga at 2.04 Å (5 O)", "moved_from_there_Å": 0.24, "initial-state_shift_in_r²SCAN_eV": 0.22, "of_which_the_change_from_the_perfect_film_eV": 0.75, "absorption_in_the_perfect_film": {"cross-section_in_Mb_at_every_0.5_eV_from_528_eV": {"r²SCAN, whole hole": "0.00 0.00 0.00 0.00 0.00 0.00 0.01 0.06 0.15 0.32 0.53 0.70 0.88 0.87 0.65 0.56 0.59 0.64 0.77 0.93 1.05 0.95 0.83 0.79 0.79 0.80 0.72 0.60 0.57 0.57 0.56 0.53 0.48 0.43 0.41 0.39 0.37 0.32 0.27 0.24 0.22", "r²SCAN, half a hole": "0.00 0.00 0.00 0.00 0.00 0.01 0.03 0.08 0.18 0.30 0.40 0.59 0.82 0.79 0.64 0.60 0.58 0.64 0.76 0.89 0.99 0.98 0.98 1.01 1.02 1.02 0.92 0.83 0.82 0.82 0.80 0.73 0.62 0.56 0.53 0.48 0.45 0.40 0.33 0.29 0.29", "LAK, whole hole": "0.00 0.00 0.00 0.00 0.00 0.00 0.02 0.07 0.17 0.35 0.51 0.68 0.87 0.82 0.63 0.57 0.58 0.64 0.77 0.90 0.98 0.89 0.78 0.75 0.76 0.74 0.67 0.59 0.57 0.57 0.56 0.55 0.49 0.43 0.41 0.39 0.36 0.30 0.25 0.22 0.22"}, "peaks_in_eV_(and_Mb)": {"r²SCAN, whole hole": "534.2 (0.91), 538.0 (1.05)", "r²SCAN, half a hole": "534.2 (0.84), 540.2 (1.03)", "LAK, whole hole": "534.2 (0.88), 538.0 (0.98)"}, "edge_eV": {"r²SCAN, whole hole": 532.32, "r²SCAN, half a hole": 532.29, "LAK, whole hole": 532.25}, "mean_energy_eV": {"r²SCAN, whole hole": 539.12, "r²SCAN, half a hole": 539.64, "LAK, whole hole": 539.09}}, "absorption_with_the_defect": {"cross-section_in_Mb_at_every_0.5_eV_from_528_eV": {"r²SCAN, whole hole": "0.00 0.00 0.00 0.00 0.00 0.00 0.03 0.11 0.23 0.45 0.70 0.87 0.86 0.90 0.85 0.61 0.52 0.60 0.70 0.88 0.95 0.85 0.72 0.63 0.57 0.57 0.61 0.69 0.67 0.64 0.58 0.52 0.48 0.44 0.41 0.40 0.38 0.37 0.33 0.30 0.29", "r²SCAN, half a hole": "0.00 0.00 0.00 0.00 0.00 0.00 0.03 0.11 0.23 0.38 0.59 0.73 0.84 1.01 0.88 0.65 0.63 0.64 0.75 0.91 0.97 0.95 0.87 0.76 0.75 0.75 0.79 0.81 0.86 0.85 0.77 0.69 0.63 0.57 0.52 0.50 0.49 0.45 0.40 0.36 0.35", "LAK, whole hole": "0.00 0.00 0.00 0.00 0.00 0.01 0.07 0.17 0.27 0.48 0.70 0.80 0.79 0.89 0.80 0.58 0.54 0.61 0.71 0.88 0.89 0.77 0.66 0.59 0.56 0.56 0.60 0.66 0.64 0.63 0.59 0.53 0.49 0.45 0.42 0.39 0.38 0.36 0.31 0.28 0.27"}, "peaks_in_eV_(and_Mb)": {"r²SCAN, whole hole": "534.6 (0.91), 537.9 (0.95), 541.6 (0.69)", "r²SCAN, half a hole": "534.6 (1.02), 538.1 (0.97), 542.2 (0.87)", "LAK, whole hole": "534.6 (0.89), 537.8 (0.91), 541.5 (0.66)"}, "edge_eV": {"r²SCAN, whole hole": 532.05, "r²SCAN, half a hole": 532.09, "LAK, whole hole": 531.92}, "mean_energy_eV": {"r²SCAN, whole hole": 539.0, "r²SCAN, half a hole": 539.45, "LAK, whole hole": 538.95}}, "change_from_the_perfect_film_eV": {"edge": {"r²SCAN, whole hole": -0.27, "r²SCAN, half a hole": -0.2, "LAK, whole hole": -0.33}, "mean energy": {"r²SCAN, whole hole": -0.12, "r²SCAN, half a hole": -0.19, "LAK, whole hole": -0.14}}, "run_times": ["r²SCAN ground state, with core levels and field gradients, in VASP, 2 runs (167 to 168 atoms): 550 to 939 s each on 16 vCPUs (AMD EPYC, Intel Xeon).", "r²SCAN single point with a core hole, and its absorption at that density, in VASP, 2 runs (167 to 168 atoms): 1,128 to 1,913 s each on 16 vCPUs (AMD EPYC, Intel Xeon).", "r²SCAN single point with half a core hole, and its absorption at that density, in VASP, 2 runs (167 to 168 atoms): 1,285 to 2,750 s each on 16 vCPUs (AMD EPYC).", "LAK single point with a core hole, and its absorption at that density, in VASP, 2 runs (167 to 168 atoms): 2,333 to 2,979 s each on 16 vCPUs (AMD EPYC).", "LAK ground state, with core levels and field gradients, in VASP, 2 runs (167 to 168 atoms): 542 to 611 s each on 16 vCPUs (AMD EPYC, Intel Xeon)."]}